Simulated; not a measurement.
{"formula": "YCu8Al4", "space_group": "I4/mmm", "property": "plasma frequency and Fermi velocity", "method": {"name": "r²SCAN", "program": "The DFT code and BoltzTraP2 26.3.1", "known_error": "In our tests on 28 metals, its plasma frequencies missed the measured ones by 13% in the median and were mostly too high, most of all in the magnets Fe and FeSn, at 1.7 and 2.6 times the measured."}, "notes": ["BoltzTraP2 interpolated the bands from 714 irreducible k-points. The sums over the Fermi surface are at 300 K, without spin–orbit coupling. The plasma frequency is Drude's, unscreened. All electrons are taken to have one mean free path λ, which isn't calculated. Correlations that make electrons heavier are left out."], "structure": {"cell": {"a": 8.467, "c": 5.048}, "sites": [["Y", "2a", 0, 0, 0], ["Cu", "8i", 0.3526, 0, 0], ["Cu", "8j", 0.2808, 0.5, 0], ["Al", "8f", 0.25, 0.25, 0.25]], "relaxed_in": "r²SCAN", "starting_structure": "a calculated one from the Alexandria database"}, "values": {"plasma_frequency_eV": 4.74, "rms_fermi_velocity_1e5_m_per_s": 5.85, "resistivity_times_mean_free_path_1e-16_ohm_m2": 13.6, "lowest_plasma_frequency_eV": 4.65, "highest_plasma_frequency_eV": 4.93, "resistivity_times_mean_free_path_along_best_axis_1e-16_ohm_m2": 12.4, "resistivity_times_mean_free_path_along_worst_axis_1e-16_ohm_m2": 14.3}, "ground_state": {"method": "r²SCAN", "program": "dft", "energy_above_hull_meV_per_atom": 72, "magnetic_order": "none"}, "notes_on_the_results": {"notes": ["The plasma frequency is 4.65 eV in the ab plane and 4.93 along c, with a root mean square of 4.74. On their own k-mesh, these sums have 0.35 states per eV and atom at the Fermi level.", "The resistivity times λ is 14.3 × 10⁻¹⁶ Ω m² in the ab plane and 12.4 along c, with a harmonic mean of 13.6."]}, "run_times": {"this_property": ["r²SCAN single point with band energies (13 atoms, 256 k-points, bands at 51 k-points): 26 s on 4 vCPUs (Intel Xeon).", "r²SCAN single point with band energies, 6 runs (13 atoms, 256 k-points): from 9 s (bands at 120 k-points) to 33 s (bands at 714 k-points) on 16 vCPUs (Intel Xeon), summing to 2.3 min.", "BoltzTraP2, band interpolation and Boltzmann transport, 4 runs (13 atoms, 8 bands): from 5 s (120 irreducible k-points) to 9 s (714 irreducible k-points) on 4 vCPUs (AMD EPYC), summing to 25 s.", "Together these used 40 vCPU-minutes."]}}